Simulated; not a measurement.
{"formula": "Cu2MgSnS4", "space_group": "I-42m", "property": "point defect", "of": {"defect": "Mg on Sn's site"}, "method": {"name": "r²SCAN supercell at one k-point, searched from several starting structures in PBEsol, corrected for its size, and set against HSE06's band edges", "program": "VASP 6.6.1, with our DFT code for the band edges and the permittivity, and pydefect 0.10.1 for the correction"}, "notes": ["Charges from 0 to −2 were calculated, in a supercell of 48 atoms whose images lie 10.3 Å apart. There, at one mean-value k-point, away from Γ, VASP relaxed nine defect structures with PBEsol, and then, with r²SCAN, the best at each charge that the defect held. A relaxation stops, often at its first step in the second functional, once it is predicted to gain under 4 meV more in the first or 8 meV in the second, and that gain is counted. One that runs out of steps may have up to 50 meV left. The size correction (after Kumagai and Oba) uses a static permittivity of 9.9 to 10.2 by axis.", "The remaining notes are on the crystal's structure and ground state.", "r²SCAN puts Cu's and Ag's filled d levels too high, so such a compound's gap is typically 0.6 to 1.1 eV too narrow, and can close."], "caution": "Some of these results are doubtful; see the notes after them.", "values": {"host_band_gap_eV": 1.48, "stable_charges": [0, -1, -2], "further_charges_may_be_stable": true, "transition_levels": [{"charges": "0/-1", "above_valence_band_eV": 0.08, "below_conduction_band_eV": 1.4, "kind": "probably a shallow acceptor"}, {"charges": "-1/-2", "above_valence_band_eV": 0.53, "below_conduction_band_eV": 0.95}], "formation_energy_with_fermi_level_at_valence_band_top_eV": {"0": 2.68, "-1": 2.76, "-2": 3.29}, "formation_energy_with_fermi_level_in_mid_gap_eV": 1.81, "growth_for_these_energies": {"favours_the_defect": "most", "chemical_potentials_from_elements_at_0_K_eV": {"Mg": -2.52, "Sn": -0.14}, "in_equilibrium_with": ["the phases into which the crystal would decompose, in its place", "solid MgS from the Materials Project", "solid SnS from the Materials Project"]}, "unpaired_electrons": {"0": null, "-1": 1, "-2": 0}}, "structure": {"cell": {"a": 5.523, "c": 10.813}, "sites": [["Cu", "4d", 0, 0.5, 0.25], ["Mg", "2a", 0, 0, 0], ["Sn", "2b", 0, 0, 0.5], ["S", "8i", 0.2484, 0.2484, 0.3641]], "relaxed_in": "r²SCAN", "starting_structure": "a calculated one, made by putting other elements into a structure from the Materials Project or the Crystallography Open Database and relaxing it with the learned potential PET-OMat"}, "ground_state": {"method": "r²SCAN", "program": "our DFT code", "energy_above_hull_meV_per_atom": 19, "magnetic_order": "none"}, "notes_on_the_results": {"notes": ["Aligned by the mean electrostatic potential, HSE06's valence-band top lies 0.73 eV below r²SCAN's, and its conduction-band bottom 0.11 eV above r²SCAN's, whose gap is 0.64 eV with the supercell's settings. These values leave out spin–orbit coupling, which narrows the ground state's gap by 0.03 eV. Unless it is said below, a deep level stays put while those edges move, so its depth changes by that edge's shift.", "At a charge of 0 and −1 the hole has a wide orbital made of the band's own states, so that hole's energy is counted from the valence-band top, and moves with it from r²SCAN to HSE06.", "At a charge of −2, it has 4 S at 2.41 Å, where Sn had 4 S at 2.43 Å. At a charge of −1, with one unpaired electron, it has 4 S at 2.41 Å, where Sn had 4 S at 2.43 Å. At a charge of 0, it has 4 S at 2.42 Å, where Sn had 4 S at 2.43 Å.", "These energies put the crystal 19 meV per atom above its competing phases of other formulas, which is within the functional's error, so it is taken as level with them, which narrows the chemical potentials' range or fixes them.", "The following capture's numbers are only for information, and aren't settled, since a carrier has a wide orbital, which so small a cell confines. At a charge of −1 the defect can capture an electron from the conduction-band bottom, which frees 0.95 eV. The atoms then move, by 0.4 amu^½ Å in mass-weighted distance, and give 0.06 eV to phonons, so the emission peaks at 0.89 eV. Of that relaxation, 0.05 eV is the correction for the cell's size, mostly for the ions' polarisation beyond it. The motion and its forces are only those within the cell. They relax too little within the cell for the phonons' energy to be told from noise, but by a classical estimate the band is 0.13 eV wide at half its height at 300 K. The two states' parabolas cross 3.6 eV up, which is the classical barrier to capture without light. Any error in HSE06's gap passes into these energies.", "The spin isn't settled, since with two unpaired electrons the charge of 0 lies only about 0.06 eV higher than with none. No run was made at a positive charge, since the search stops where PBEsol shows no level of the defect's own for more holes, so such a state isn't ruled out.", "The level (0/−1) is probably shallow, since nearly all of its depth is the correction for the cell's size. Each charge's spin was chosen at a k-point that splits degenerate levels, and in PBEsol unless another came close there, so a higher one may be the true one. This Mg has no valence electron left to give once the defect's charge is −2, so at 0 the further holes are on the host's atoms. Only the nearest neighbours are listed, so longer bonds may be left out."], "on_the_method": {"known_error": "This sort of defect wasn't checked systematically, but donors' levels deeper than 0.1 eV were 0.4 eV from measured ones on average, and anion vacancies' 0.6 eV; formation energies were 0.5 eV off for Schottky and Frenkel pairs, nearly all in halides, and a like calculation of neutral oxygen vacancies was 0.8 eV off."}}, "run_times": {"this_property": ["Our DFT code, HSE06 single point with band energies (8 atoms, 5×5×5 k-mesh, bands at 1 k-point): 47 s on 16 vCPUs (AMD EPYC).", "Our DFT code, r²SCAN single point with band energies (8 atoms, 147 k-points, bands at 4 k-points): 9 s on 4 vCPUs (AMD EPYC).", "Our DFT code, r²SCAN DFPT Γ-point phonons, permittivity and Born charges with their ground state (8 atoms, 245 k-points, 980-point k-mesh for the density and further k-points of its own for the field's response): 80 s on 16 vCPUs (AMD EPYC).", "pydefect, finite-size charge corrections, 10 runs: 2 to 4 s each on 4 vCPUs (Intel Xeon), summing to 23 s.", "Its runs, timed or not, include those on the perfect crystal, and any on an element, but not those behind its hull of competing phases."]}}